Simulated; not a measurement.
{"formula": "LaNi5P3", "space_group": "Cmcm", "property": "Bader charges", "method": {"name": "r²SCAN, with Bader's analysis of the density", "program": "our DFT code", "known_error": "In our tests on over 100 crystals, our DFT code's and VASP's mean charges of an element differed by 0.01 e in the median, and by about 0.3 e at most, in perchlorates, where our DFT code's match a calculation with all the electrons."}, "notes": ["Sites are numbered by element in the order of the structure's list, and are given only where an element's atoms differ by 0.05 e or more.", "A Bader charge is not an oxidation state: in a salt it's usually smaller, and in an alloy it also counts how the atoms share the space.", "Our own script averages the atoms' charges, and gives any maximum of the density on a bond between two like atoms of a non-metal or metalloid to those atoms.", "Electrons between the atoms, as in an electride, count as an atom's unless the density has a maximum there."], "structure": {"cell": {"a": 3.617, "b": 11.627, "c": 11.446}, "sites": [["La", "4c", 0, 0.1632, 0.25], ["Ni", "4a", 0, 0, 0], ["Ni", "8f", 0, 0.1982, 0.5682], ["Ni", "8f", 0, 0.4501, 0.1453], ["P", "4c", 0, 0.8845, 0.25], ["P", "8f", 0, 0.3815, 0.5374]], "relaxed_in": "r²SCAN", "starting_structure": "a measured one from the Crystallography Open Database"}, "values": {"mean_charges_e": {"La": 1.58, "Ni": 0.07, "P": -0.65}, "charges_of_unlike_sites_e": {"Ni1": 0.11, "Ni2": 0.08, "Ni3": 0.05}, "mean_basin_volumes_Å3": {"La": 20.0, "Ni": 11.0, "P": 15.2}}, "ground_state": {"method": "r²SCAN", "program": "our DFT code", "energy_above_hull_meV_per_atom": 0, "magnetic_order": "none"}, "run_times": {"this_property": ["Our DFT code, r²SCAN single point with Bader charges (18 atoms, 450 k-points): 33 s on 16 vCPUs (AMD EPYC)."]}}